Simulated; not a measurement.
{"formula": "Ba2LaMoO6", "space_group": "C2/m", "property": "relaxed structure and formation energy", "method": {"name": "r²SCAN+U (U = 2.7 eV on Mo)", "program": "dft", "known_error": "On oxides and halides with a U in our tests, it missed measured formation enthalpies by 0.03 eV per atom and volumes by 1% on average. Its competing phases and elements may have used any of our builds. Put on one zero, their energies agreed within 0.13 meV per atom in nine of ten, but about one magnetic run in fifty ended in another state."}, "notes": ["A learned potential took the relaxation's first steps, and DFT finished it. No distortion of lower symmetry was looked for, except any that an order of spins or orbitals brings, so the crystal may be unstable against one.", "The hull is built from a list of measured and predicted phases of these elements, in the same method. Most of those were relaxed by a learned potential and then loosely by DFT, which in a few left the potential's cell as it was.", "The energies of the metals with a U, and of O₂, F₂ and Cl₂, each have a shift that is fitted to measured formation enthalpies.", "A label such as O1 counts that element's sites, in the structure's order.", "The formation energy is relative to bcc Ba, double hcp La, Mo's fitted energy and O₂'s fitted energy.", "Its gap is called direct or indirect in the zone of the magnetic cell, which is twice as large as the crystal's primitive cell and folds its bands.", "The gap in r²SCAN+U may be too narrow, but a U on Mo or W can also open a gap in a crystal that is really a metal.", "r²SCAN+U can choose the wrong magnetic order, or give one to a crystal that really has none.", "A U can give moments to a compound with one d electron that really has none, as it does the metal SrVO₃, and VO₂, whose ions really pair.", "With a U, an order of the d orbitals can distort a crystal far more than it really does."], "caution": "Some of these results are doubtful; see the notes after them.", "values": {"formation_energy_eV_per_atom": -2.992, "energy_above_hull_meV_per_atom": 16, "band_gap_eV": 1.09, "gap_is_direct": false, "least_direct_gap_eV": 1.11, "density_g_per_cm3": 6.29, "volume_Å3_per_atom": 15.99, "magnetic_order": "antiferromagnetic", "kind_of_order_is_decided_in_this_method": true, "net_moment_μB_per_formula_unit": 0.0, "dimensions_of_bonding": 3, "is_polar": false, "nearest_neighbours_Å": {"Mo–O": 1.91, "La–O": 2.36, "Ba–O": 2.74}, "neighbours": {"Ba": "12 O at 2.74 to 3.45 Å [distorted BaO₁₂ cuboctahedron]", "La": "6 O (4 at 2.36 and 2 at 2.42 Å) [LaO₆ octahedron]", "Mo": "6 O (2 at 1.91 and 4 at 2.03 Å) [MoO₆ octahedron]", "O1": "1 Mo at 1.91 Å, 1 La at 2.42 Å and 3 Ba (1 at 2.74 and 2 at 3.10 Å)", "O2": "1 Mo at 2.03 Å, 1 La at 2.36 Å and 4 Ba (2 at 2.77 to 2.81 and 2 at 3.26 to 3.36 Å)"}, "shortest_distances_of_other_pairs_Å": {"Ba–Mo": 3.69, "Ba–La": 3.7}, "lowest_mixture_of_other_formulas": [{"formula": "Ba2MoO5", "space_group": "Pna2_1", "share_of_atoms": 0.4, "formation_energy_eV_per_atom": -2.771, "structure_is_by_analogy": true}, {"formula": "Ba2MoO4", "space_group": "Immm", "share_of_atoms": 0.35, "formation_energy_eV_per_atom": -2.735, "structure_is_from": "Alexandria"}, {"formula": "La2O3", "space_group": "P-3m1", "share_of_atoms": 0.25, "formation_energy_eV_per_atom": -3.771, "structure_is_from": "the Materials Project"}], "energy_above_that_mixture_meV_per_atom": 16}, "structure": {"cell": {"a": 10.435, "b": 6.107, "c": 6.168, "beta": 125.54}, "sites": [["Ba", "4i", 0.2471, 0, 0.7376], ["La", "2a", 0, 0, 0], ["Mo", "2d", 0, 0.5, 0.5], ["O", "4i", 0.2807, 0, 0.2126], ["O", "8j", 0.0385, 0.2666, 0.3105]], "relaxed_in": "r²SCAN+U (U = 2.7 eV on Mo)", "before_relaxation": {"source": "a guess, made by putting other elements into another crystal's structure, and relaxing or resizing it with learned potentials", "space_group": "Fm-3m", "cell": {"a": 8.643}, "sites": [["Ba", "8c", 0.25, 0.25, 0.25], ["La", "4a", 0, 0, 0], ["Mo", "4b", 0.5, 0.5, 0.5], ["O", "24e", 0.2733, 0, 0]]}}, "notes_on_the_results": {"notes": ["The crystal's relaxation began in space group Fm-3m with 10 atoms in the primitive cell, and didn't keep that symmetry.", "Through its 12 O, Ba shares faces with 6 Ba, 4 La and 4 Mo, and corners with 12 Ba. Through its 6 O, La shares faces with 8 Ba, and corners with 6 Mo. Through its 6 O, Mo shares faces with 8 Ba, and corners with 6 La.", "Another structure of this formula, one built by analogy with a form of Ba₂GdMoO₆, in space group P-1, lies 2 meV per atom above the crystal, which counts as a tie, and has nearly the same volume.", "The relaxed crystal is itself among the listed phases, one from Alexandria.", "Occupations of the d shells' natural orbitals, out of 1 for each spin, with U = 2.7 eV on Mo: Mo, majority 0.97, 0.41, 0.38, 0.33, 0.32 and minority 0.39, 0.38, 0.28 × 2, 0.23.", "The electrons with a U may settle in several states, and this is the lowest that a search found in this cell. The orbitals with a U have less symmetry than the starting structure, and the atoms were free to follow."]}, "run_times": {"relaxation_and_ground_state": ["The learned potential PET-MAD, first guess at the structure, which DFT may not use (10 atoms): 14 s on 4 vCPUs (AMD EPYC).", "r²SCAN+U single point, 4 runs (10 atoms, 4×4×4 k-mesh, spin-polarised): 14 to 23 s each on 4 vCPUs, summing to 76 s.", "r²SCAN+U search for the lowest filling of the orbitals, 3 runs (spin-polarised, light settings): from 42 s (20 atoms, 8 k-points) to 1.8 min (10 atoms, 16 k-points) on 4 vCPUs, summing to 3.6 min.", "r²SCAN+U single point, 10 runs: from 5 s to 27 s (both of those: 10 atoms, 4×4×4 k-mesh, spin-polarised) on 4 vCPUs, summing to 2.9 min.", "r²SCAN+U single point, 7 runs (spin-polarised): from 7 s to 33 s (both of those: 20 atoms, 64 k-points, light settings) on 16 vCPUs, summing to 2.0 min.", "r²SCAN+U relaxation (10 atoms, 5×5×5 k-mesh, spin-polarised, 4 steps): 32 s on 4 vCPUs (Intel Xeon).", "r²SCAN+U relaxation, 2 runs (10 atoms, 5×5×5 k-mesh, spin-polarised): 13 s (7 steps) and 37 s (12 steps) on 16 vCPUs (Intel Xeon).", "r²SCAN+U single point with band energies, 2 runs (20 atoms, 108 k-points, spin-polarised): 34 s (bands at 66 k-points) and 91 s (bands at 133 k-points) on 16 vCPUs (Intel Xeon).", "Together these used 1.9 vCPU-hours."]}}